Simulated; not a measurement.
{"formula": "Ba3Mg2P4", "space_group": "C2/m", "property": "relaxed structure and formation energy", "method": {"name": "r²SCAN+rVV10", "program": "dft"}, "notes": ["A learned potential took the relaxation's first steps, and DFT finished it. No distortion of lower symmetry was looked for, except any that an order of spins or orbitals brings, so the crystal may be unstable against one.", "The hull is built from a list of measured and predicted phases of these elements, in the same method. Most of those were relaxed by a learned potential and then loosely by DFT, which in a few left the potential's cell as it was.", "A label such as Ba1 counts that element's sites, in the structure's order.", "The formation energy is relative to bcc Ba, hcp Mg and black P (measured enthalpies usually start from red P or else from white P, which lies higher).", "Our list of phases has no other structure of this formula, so none was compared."], "caution": "Some of these results are doubtful; see the notes after them.", "values": {"formation_energy_eV_per_atom": -1.176, "energy_above_hull_meV_per_atom": 7, "cohesive_energy_eV_per_atom": 3.9, "band_gap_eV": 0.0, "states_at_fermi_level_per_eV_per_atom": 0.017, "unenhanced_sommerfeld_coefficient_mJ_per_K2_per_mol_of_atoms": 0.04, "density_g_per_cm3": 3.97, "volume_Å3_per_atom": 27.19, "magnetic_order": "none", "dimensions_of_bonding": 3, "is_polar": false, "nearest_neighbours_Å": {"P–P": 2.26, "Mg–P": 2.57, "Ba–P": 3.2}, "neighbours": {"Ba1": "6 P (2 at 3.20 and 4 at 3.31 Å) [BaP₆ octahedron, angles 85 to 95°]", "Ba2": "7 P at 3.32 to 3.38 Å [1 more P at 4.04 Å]", "Mg": "4 P (1 at 2.57, 2 at 2.59 and 1 at 2.74 Å) [MgP₄ tetrahedron, angles 102 to 119°]", "P1": "3 Mg (1 at 2.57 and 2 at 2.59 Å) and 4 Ba (1 at 3.20, 1 at 3.32 and 2 at 3.38 Å)", "P2": "1 P at 2.26 Å, 1 Mg at 2.74 Å and 6 Ba (2 at 3.31, 2 at 3.33 and 2 at 3.36 Å)"}, "shortest_distances_of_other_pairs_Å": {"Mg–Mg": 3.26, "Ba–Mg": 3.53, "Ba–Ba": 3.76}, "lowest_mixture_of_other_formulas": [{"formula": "BaMg2P2", "space_group": "P-3m1", "share_of_atoms": 0.556, "formation_energy_eV_per_atom": -1.133, "structure_is_from": "the Materials Project"}, {"formula": "Ba5P4", "space_group": "Cmce", "share_of_atoms": 0.25, "formation_energy_eV_per_atom": -1.291, "structure_is_from": "the Materials Project"}, {"formula": "Ba3P4", "space_group": "Fdd2", "share_of_atoms": 0.194, "formation_energy_eV_per_atom": -1.186, "structure_is_from": "the Materials Project"}], "energy_above_that_mixture_meV_per_atom": 7}, "structure": {"cell": {"a": 16.784, "b": 4.464, "c": 7.071, "beta": 112.52}, "sites": [["Ba", "2a", 0, 0, 0], ["Ba", "4i", 0.1402, 0, 0.562], ["Mg", "4i", 0.3243, 0, 0.0272], ["P", "4i", 0.2063, 0, 0.175], ["P", "4i", 0.4862, 0, 0.3309]], "relaxed_in": "r²SCAN+rVV10", "before_relaxation": {"source": "a calculated one from the Open Quantum Materials Database", "space_group": "C2/m", "cell": {"a": 16.882, "b": 4.492, "c": 7.132, "beta": 112.13}, "sites": [["Ba", "2a", 0, 0, 0], ["Ba", "4i", 0.1405, 0, 0.5651], ["Mg", "4i", 0.3242, 0, 0.027], ["P", "4i", 0.2056, 0, 0.1738], ["P", "4i", 0.4865, 0, 0.3318]]}}, "notes_on_the_results": {"notes": ["The states at the Fermi level are averaged over about 0.1 eV. The mesh of k-points doesn't resolve so few, so they and the Sommerfeld coefficient are only rough.", "Through its 6 P, Ba1 shares faces with 2 Ba, edges with 4 Ba and 4 Mg, and corners with 12 Ba (Ba–P–Ba 123 to 146°) and 2 Mg. Through its 7 P, Ba2 shares faces with 4 Ba, edges with 5 Ba and 3 Mg, and corners with 6 Ba and 7 Mg. Through its 4 P, Mg shares edges with 5 Ba and 2 Mg, and corners with 8 Ba and 2 Mg (Mg–P–Mg 119°).", "The relaxed crystal is itself among the listed phases, one from OQMD.", "No moments survive from a start with parallel spins.", "Any gap is under 0.05 eV, as the valence and conduction bands touch or nearly do. They are at most 0.02 eV apart.", "Its bands, in r²SCAN+rVV10, touch or overlap only slightly, and that functional can close a real gap."], "on_the_method": {"known_error": "On compounds with a large volume per atom in our tests, it missed measured formation enthalpies by 0.06 eV per atom and volumes by 1.7% on average. Its competing phases and elements may have used any of our builds. Put on one zero, their energies agreed within 0.13 meV per atom in nine of ten, but about one magnetic run in fifty ended in another state."}}, "run_times": {"relaxation_and_ground_state": ["The learned potential PET-MAD, first guess at the structure, which DFT may not use (9 atoms): 12 s on 4 vCPUs (AMD EPYC).", "r²SCAN+rVV10 single point, 4 runs (9 atoms): from 6 s (48 k-points, light settings) to 17 s (160 k-points) on 4 vCPUs (AMD EPYC), summing to 43 s.", "r²SCAN+rVV10 single point (9 atoms, 384 k-points): 9 s on 16 vCPUs (AMD EPYC).", "r²SCAN+rVV10 relaxation (9 atoms, 80 k-points, 5 steps): 8 s on 16 vCPUs (AMD EPYC).", "r²SCAN+rVV10 single point with band energies, 3 runs (9 atoms, 200 k-points): from 7 s (bands at 32 k-points) to 9 s (bands at 282 k-points) on 16 vCPUs (AMD EPYC), summing to 23 s.", "Together these used 14 vCPU-minutes."]}}